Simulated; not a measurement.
{"formula": "Tl2AlCr2Te6", "space_group": "C2/m", "property": "electric field gradients and quadrupole couplings", "method": {"name": "r²SCAN+rVV10", "program": "dft", "known_error": "In our tests on 74 crystals, none a known magnet or with a U, 83 quadrupole couplings lay typically 10% from the measured ones, but small ones can be far off, and in four salts with nearly degenerate d orbitals Fe's Mössbauer splittings were mostly 1.6 to 3 times too large."}, "notes": ["The gradients are for atoms at rest. Vzz is the tensor's principal value of largest size. A coupling is the size of eQVzz/h, for the isotope's tabulated quadrupole moment Q (Stone, IAEA, INDC(NDS)-0833, 2021). A site's number counts its element's sites in the structure's order.", "Spin–orbit coupling is left out, which can move the gradients at and beside Tl and Te. In our tests it moved some heavy elements' by next to nothing, and Bi's in Bi₂Se₃ by over half.", "We haven't compared a gradient at Tl with measurement, so the known error doesn't cover it.", "The gradients are those of the magnetic state, whose order, uneven filling of the orbitals or slight distortion can give a site a gradient or an asymmetry that the structure's symmetry forbids. Where it makes a site's atoms differ, the largest is given. An NQR line leaves out the hyperfine field of that order, which would split it.", "The remaining notes are on the crystal's structure and ground state.", "r²SCAN+rVV10 can give a metal moments that are too large, or that the real one lacks, and can choose the wrong order."], "caution": "Some of these results are doubtful; see the notes after them.", "values": {"sites": {"Tl": {"Vzz_1e21_V_per_m2": -7.8, "asymmetry": 0.14}, "Al": {"Vzz_1e21_V_per_m2": -0.59, "asymmetry": 0.43, "Vzz_axis": "towards a neighbouring Te", "isotope": "27Al", "quadrupole_coupling_size_MHz": 2.08, "highest_NQR_line_MHz": 0.602}, "Cr": {"Vzz_1e21_V_per_m2": 0.73, "asymmetry": 0.58, "isotope": "53Cr", "quadrupole_coupling_size_MHz": 2.64, "highest_NQR_line_MHz": 1.4}, "Te1": {"Vzz_1e21_V_per_m2": 8.34, "asymmetry": 0.28}, "Te2": {"Vzz_1e21_V_per_m2": -5.31, "asymmetry": 0.76}}}, "structure": {"cell": {"a": 6.936, "b": 12.122, "c": 8.1, "beta": 106.83}, "sites": [["Tl", "4g", 0, 0.1639, 0], ["Al", "2c", 0, 0, 0.5], ["Cr", "4h", 0, 0.3293, 0.5], ["Te", "4i", 0.2746, 0, 0.3106], ["Te", "8j", 0.2343, 0.1674, 0.6944]], "relaxed_in": "r²SCAN+rVV10", "starting_structure": "a calculated one from the Alexandria database"}, "ground_state": {"method": "r²SCAN+rVV10", "program": "dft", "energy_above_hull_meV_per_atom": 56, "magnetic_order": "ferromagnetic", "kind_of_order_is_decided_in_this_method": false}, "notes_on_the_results": {"notes": ["By Löwdin's projections, Al's p orbital along the axis of Vzz holds 0.66 electrons, and the two across it 0.65 each on average. These counts move charge from anions to cations, so they compare only between sites with like neighbours, and to about 0.03 electron. In our tests an imbalance of under 0.2 electron followed the gradient poorly.", "At Tl, Cr, Te1 and Te2, a coarser mesh of k-points may change the gradient by up to a quarter, or by 0.04 × 10²¹ V/m² where it is small.", "The remaining notes are on the crystal's structure and ground state.", "The magnetic order is undecided, since the lowest states are too close to rank with confidence."]}, "run_times": {"this_property": ["r²SCAN+rVV10 single point with electric field gradients, 2 runs (11 atoms, spin-polarised): 91 s (294 k-points) and 2.4 min (567 k-points) on 16 vCPUs (Intel Xeon).", "r²SCAN+rVV10 single point (11 atoms, 294 k-points, spin-polarised): 93 s on 16 vCPUs (Intel Xeon).", "Together these used 87 vCPU-minutes."]}}